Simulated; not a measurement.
{"formula": "CaAuF5", "space_group": "P-1", "property": "band gap", "method": {"name": "HSE06, without phonons or spin–orbit coupling, but for the values that name the coupling", "program": "dft", "known_error": "In our one test on a compound with trivalent Cu, Ag or Au, the mixed-valent AgO, HSE06's gap was a few tenths of an eV narrower than the measured one, though it often overstates other metals' gaps between d levels."}, "notes": ["If this gap lies between the filled and the empty d levels of Au, excitations within that shell can absorb light far below it.", "The change that spin–orbit coupling makes to the gap is from HSE06 made self-consistent with it.", "Coordinates of k are in the reciprocal axes of the conventional cell."], "structure": {"cell": {"a": 4.29, "b": 5.083, "c": 5.957, "alpha": 93.4, "beta": 101.71, "gamma": 109.5}, "sites": [["Ca", "1a", 0, 0, 0], ["Au", "1g", 0, 0.5, 0.5], ["F", "1d", 0.5, 0, 0], ["F", "2i", 0.1045, 0.3839, 0.7992], ["F", "2i", 0.2023, 0.2574, 0.3706]], "relaxed_in": "r²SCAN", "starting_structure": "a calculated one, made by putting other elements into a structure from the Materials Project or the Crystallography Open Database and relaxing it with the learned potential PET-OMat"}, "values": {"band_gap_eV": 4.63, "gap_type": "indirect", "valence_top_at": "zone-boundary point k = (0, 0, 0.5)", "conduction_bottom_at": "Γ", "least_direct_gap_eV": 4.71, "least_direct_gap_at": "zone-boundary point k = (−0.5, 0.5, 0.5)", "band_gap_with_spin_orbit_eV": 4.58, "least_direct_gap_with_spin_orbit_eV": 4.7}, "ground_state": {"method": "r²SCAN", "program": "dft", "energy_above_hull_meV_per_atom": 68, "band_gap_eV": 2.97, "band_gap_with_spin_orbit_eV": 2.86, "magnetic_order": "none"}, "notes_on_the_results": {"notes": ["In hindsight, the test on AgO probably shows no error of HSE06's."]}, "run_times": {"this_property": ["HSE06 single point with band energies, 2 runs (7 atoms): 10 s (36 k-points, bands at 2 k-points) and 18 s (90 k-points, bands at 8 k-points) on 16 vCPUs (AMD EPYC).", "HSE06+SOC single point with band energies (7 atoms, 36 k-points, bands at 2 k-points): 61 s on 16 vCPUs (AMD EPYC).", "Together these used 24 vCPU-minutes."]}}